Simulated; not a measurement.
{"formula": "C10H8N6Se2Zn", "space_group": "Cmce", "property": "band gap", "method": {"name": "HSE06, without phonons or spin–orbit coupling, but for the values that name the coupling", "program": "dft", "known_error": "In our tests on 150 semiconductors to which it gave 1 to 4 eV, HSE06 missed the measured gap by 0.3 eV on average, and was up to about 1 eV too narrow in ionic ones."}, "notes": ["In our tests on 16 gaps under 4 eV, HSE06 with the coupling was 0.2 eV narrower than measured on average, and it can be 1 eV narrower in an ionic crystal.", "Coordinates of k are in the reciprocal axes of the conventional cell."], "structure": {"cell": {"a": 9.405, "b": 15.651, "c": 8.78}, "sites": [["Zn", "4a", 0, 0, 0], ["C", "8e", 0.25, 0.0254, 0.25], ["C", "8e", 0.25, 0.1962, 0.25], ["C", "8f", 0, 0.1194, 0.7293], ["C", "16g", 0.1728, 0.15, 0.1445], ["N", "8f", 0, 0.1021, 0.86], ["N", "16g", 0.1672, 0.0645, 0.1482], ["H", "8e", 0.25, 0.2654, 0.25], ["H", "8e", 0.25, 0.4563, 0.25], ["H", "16g", 0.1129, 0.1814, 0.0553], ["Se", "8f", 0, 0.1435, 0.5339]], "relaxed_in": "r²SCAN+rVV10", "starting_structure": "a measured one from the Crystallography Open Database"}, "values": {"band_gap_eV": 3.03, "gap_type": "indirect", "valence_top_at": "zone-boundary point k = (0, 1, 0.5)", "conduction_bottom_at": "Γ", "least_direct_gap_eV": 3.1, "least_direct_gap_at": "Γ", "band_gap_with_spin_orbit_eV": 2.97}, "ground_state": {"method": "r²SCAN+rVV10", "program": "dft", "energy_above_hull_meV_per_atom": 270, "band_gap_eV": 2.23, "magnetic_order": "none"}, "notes_on_the_results": {"notes": ["The gap with spin–orbit coupling is HSE06's, less the 0.06 eV that the coupling takes from the gap in r²SCAN on this structure.", "The remaining notes are on the crystal's structure and ground state.", "Its volume ends 6% smaller and its cell's b ends 6% shorter than in the measured structure from which it began. The calculation leaves out thermal and zero-point expansion."]}, "run_times": {"this_property": ["HSE06 single point with band energies (54 atoms, 3×3×3 k-mesh, bands at 7 k-points): 42 s on 32 vCPUs (AMD EPYC).", "r²SCAN single point (54 atoms, 16 k-points): 18 s on 4 vCPUs (AMD EPYC).", "r²SCAN single point (54 atoms, 72 k-points): 13 s on 16 vCPUs (AMD EPYC).", "r²SCAN single point with band energies, 2 runs (54 atoms, 16 k-points): 17 s (bands at 47 k-points) and 19 s (bands at 59 k-points) on 16 vCPUs (AMD EPYC).", "r²SCAN+SOC single point with band energies (54 atoms, 16 k-points, with a search for the band edges over many further k-points): 29 s on 16 vCPUs (AMD EPYC).", "Together these used 44 vCPU-minutes.", "Of these, the runs added for a study of the band edges with spin–orbit coupling (methods run: r²SCAN, r²SCAN+SOC) used 22 vCPU-minutes.", "A calculation may also rest on runs that weren't added for it."]}}